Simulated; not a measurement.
{"formula": "La3Co4", "space_group": "Immm", "property": "magnetic moments under pressure", "method": {"name": "r²SCAN, from cells of slightly less and more volume with the shape and atoms relaxed, at 0 K", "program": "dft", "known_error": "In our tests of r²SCAN on three strongly magnetic metals, the net moment's fall with pressure was within 12% of the measured one in two of them, but three times too small in YFe₂, and in 29 crystals whose d ln m/d ln V was 1 or more, another meta-GGA found no magnetic order in half, and typically differed by a factor of two in the rest."}, "notes": ["The remaining notes are on the crystal's structure and ground state.", "r²SCAN puts the magnetic metals Cr, Fe and Co too low in energy beside many of their compounds, so one that has been made can seem unstable, most of all where that element is among its competing phases.", "r²SCAN can give a metal moments that are too large, or that the real one lacks, and can choose the wrong order."], "caution": "The crystal's structure or ground state is in some doubt; see the notes after the results.", "values": {"log_moment_slope_with_log_volume": 0.96, "hydrostatic_bulk_modulus_GPa": 55.5}, "structure": {"cell": {"a": 4.017, "b": 4.379, "c": 17.447}, "sites": [["La", "2a", 0, 0, 0], ["La", "4j", 0.5, 0, 0.186], ["Co", "4i", 0, 0, 0.4333], ["Co", "4j", 0.5, 0, 0.3709]], "relaxed_in": "r²SCAN", "starting_structure": "a calculated one from the Alexandria database"}, "ground_state": {"method": "r²SCAN", "program": "dft", "energy_above_hull_meV_per_atom": 91, "magnetic_order": "antiferromagnetic"}, "notes_on_the_results": {"notes": ["With 2% less and more volume (steps of 0.02 in ln V), and the shape and atoms relaxed, in the same magnetic order, the pressure changes by +1.17 and −1.05 GPa, which is a bulk modulus of 55.5 GPa. Each 1% of volume changes a by 0.10%, b by 0.10% and c by 0.80%.", "The integral of the spin density's size, which is 1.27 μB per atom, changes by −2.11% when squeezed and by +1.72% when stretched, so d ln m/d ln V is 0.96.", "The remaining notes are on the crystal's structure and ground state.", "In its magnetic order, a distortion strains the crystal by up to 0.4% and shifts atoms by up to 0.04 Å, which is averaged out in the structure that is given."]}, "run_times": {"this_property": ["r²SCAN relaxation in a fixed cell, 9 runs (14 atoms, 288 k-points, spin-polarised): from 34 s (2 steps) to 2.1 min (4 steps) on 16 vCPUs, summing to 11 min."]}}